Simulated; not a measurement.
{"formula": "Y6Cu2Ag", "space_group": "Immm", "property": "electric field gradients and quadrupole couplings", "method": {"name": "r²SCAN", "program": "dft", "known_error": "In our tests on 74 crystals, 83 quadrupole couplings of various elements lay typically 10% from the measured ones, and within 25% four times in five, though small ones can be far off."}, "notes": ["The gradients are for atoms at rest. Vzz is the tensor's principal value of largest size. A coupling is the size of eQVzz/h, for the isotope's tabulated quadrupole moment Q (Stone, IAEA, INDC(NDS)-0833, 2021). A site's number counts its element's sites in the structure's order."], "caution": "Some of these results are doubtful; see the notes after them.", "values": {"sites": {"Y1": {"Vzz_1e21_V_per_m2": -4.89, "asymmetry": 0.69}, "Y2": {"Vzz_1e21_V_per_m2": 2.05, "asymmetry": 0.2}, "Y3": {"Vzz_1e21_V_per_m2": -6.07, "asymmetry": 0.05}, "Cu1": {"Vzz_1e21_V_per_m2": -3.74, "asymmetry": 0.96, "Vzz_axis": "along a", "isotope": "63Cu", "quadrupole_coupling_size_MHz": 19.9, "highest_NQR_line_MHz": 11.4}, "Cu2": {"Vzz_1e21_V_per_m2": -4.48, "asymmetry": 0.2, "Vzz_axis": "along b", "isotope": "63Cu", "quadrupole_coupling_size_MHz": 23.8, "highest_NQR_line_MHz": 12.0}, "Ag1": {"Vzz_1e21_V_per_m2": -3.82, "asymmetry": 0.77}, "Ag2": {"Vzz_1e21_V_per_m2": 6.91, "asymmetry": 0.67}}}, "structure": {"cell": {"a": 9.579, "b": 9.747, "c": 9.967}, "sites": [["Y", "8l", 0, 0.3099, 0.2431], ["Y", "8m", 0.1955, 0, 0.1742], ["Y", "8n", 0.2777, 0.3208, 0], ["Cu", "4g", 0, 0.1472, 0], ["Cu", "4i", 0, 0, 0.3812], ["Ag", "2b", 0, 0.5, 0.5], ["Ag", "2d", 0.5, 0, 0.5]], "relaxed_in": "r²SCAN", "starting_structure": "a calculated one from the Alexandria database"}, "ground_state": {"method": "r²SCAN", "program": "dft", "energy_above_hull_meV_per_atom": 28, "magnetic_order": "none"}, "notes_on_the_results": {"notes": ["By Löwdin's projections, Cu1's d orbitals hold 9.68 electrons, and dxy + dx²−y² − (dxz + dyz)/2 − dz² is +0.01, with z along the axis of Vzz; Cu2's d orbitals hold 9.68 electrons, and dxy + dx²−y² − (dxz + dyz)/2 − dz² is −0.01, with z along the axis of Vzz. These counts move charge from anions to cations, so they compare only between sites with like neighbours, and to about 0.03 electron. A positive imbalance makes Vzz more positive, but uneven p orbitals, which aren't counted, often outweigh it.", "At Y1, Y2, Y3, Ag1 and Ag2, a coarser mesh of k-points may change the gradient by up to a quarter, or by 0.04 × 10²¹ V/m² where it is small.", "Where the asymmetry is near 1, Vzz's sign and axis say little."]}, "run_times": {"this_property": ["r²SCAN single point with electric field gradients, 2 runs (18 atoms): 17 s (192 k-points) and 33 s (500 k-points) on 16 vCPUs (AMD EPYC).", "r²SCAN single point (18 atoms, 192 k-points): 23 s on 16 vCPUs (AMD EPYC).", "Together these used 19 vCPU-minutes."]}}